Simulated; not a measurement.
{"material": "amorphous Y₁O₀.₉₁N₀.₃₉ on Ga₂AsP", "family": "amorphous insulators on silicon, germanium and other cubic channels", "design": {"channel": "Ga2AsP", "host": "Y", "guest": null, "share": 0.2, "nitrogen": 0.3}, "what": "one periodic stack of amorphous Y₁O₀.₉₁N₀.₃₉ and Ga₂AsP(001), with two interfaces", "formula": "Ga48Y54As20N24O57P20", "method": "A stack is periodic, with two abrupt interfaces on Ga₂AsP(001), and has no native oxide, interlayer, hydrogen or fixed charge. Both of the channel's faces end in Ga. The insulator has just enough extra anions to take the electrons of the faces' cut bonds. The channel is an unstrained, ordered cell of eight atoms, and not a random alloy. The insulator was melted and quenched between the faces by the learned potential PET-MAD, with every mass set to 25 u, under restraints that keep the channel whole, its back bonds free of anions, the anions apart and the film unpolarised. Then r²SCAN relaxed it for up to about eight steps at one k-point, with the channel's inner planes held, and lined up the two sides by the potentials at their atoms. The insulator's edges are medians over 6 cells of the glass alone, which PET-MAD quenched and r²SCAN relaxed. They are from PBE0 with 1/ε∞ of exact exchange, in one snapshot of PET-MAD's zero-point and 300 K vibrations. The channel's edges are HSE06's at r²SCAN's lattice, with the valence edge raised as spin–orbit coupling raises r²SCAN's. The code is our DFT code, but for the channel's lattice and spin–orbit shift and the glass's ε∞, which are VASP's.", "check_against_measurements": {"summary": "This method failed its check, against internal photoemission from one group on 12 channels and photoemission from seven groups on silicon. Between channels, a change in the insulator's conduction edge over the channel's valence edge was 0.68 eV off (root mean square), where 0.5 was allowed and predicting no change gives 0.70. A change of insulator was 0.69 eV off for electrons, against 0.64, and 0.87 for holes, against 0.92. Without silica, both were about twice as far off as predicting no change. Against internal photoemission, the conduction edges of insulators other than silica lay 0.5 eV too low on silicon, on average, and 0.5 eV too high on germanium. Barriers for holes were 0.7 eV too high on average, and Al₂O₃'s and HfO₂'s on silicon 0.9 to 2.3 eV too high. Nine of the alloy channels weren't compared, SiGe among them. The channel's gap, which the barrier for electrons subtracts, is unchecked, as are the density, the permittivity and the bonds.", "properties": {}}, "caveats": ["The potential feels no long-range field, and it sets where the ions near the interface end up, and so the interface's dipole. Melting eight pairs again in r²SCAN moved their mean barriers by up to 0.7 eV, and the standard errors leave that out.", "A stack has a gap if r²SCAN gives it over 0.3 eV at its one k-point. The others are averaged in, and the mean is unsound if they are the majority.", "By our own rule, a cell is partly crystallised if its cations' strongest Bragg peak is over half a perfect crystal's. Glassy ones have 0.15 to 0.4 of it, and some lie between.", "The hybrid's gaps of these glasses can miss those of real films by about 2 eV either way. Silica's is 9.9 eV against a measured 8.9 (Afanas'ev and Stesmans, 2000)."], "this_stack": {"electron_barrier_ev": 0.771, "hole_barrier_ev": 0.855, "r2scan_gap_at_one_k_point_ev": 1.232}, "mean_of_all_stacks": {"electron_barrier_ev": 0.742, "hole_barrier_ev": 0.884, "percent_with_a_gap": 100.0}, "partly_crystallised": false, "strongest_bragg_peak_of_the_cations": 0.375, "mean_atom_of_the_channel_faces": {"bonds_to_insulator_anions": 1.75, "bonds_to_insulator_cations": 0.188, "bonds_along_the_face": 0.0, "share_with_under_four_bonds": 0.25}, "largest_force_left_ev_angstrom": 0.305, "quench_ps": 13.8, "structure_from_learned_potential": {"lattice_angstrom": [[11.115, 0.0, 0.0], [0.0, 11.115, 0.0], [0.0, 0.0, 33.469]], "sites_fractional": [["Ga", 0.9886, 0.9832, 0.4166], ["Ga", 0.2709, 0.2757, 0.4201], ["Ga", 0.0008, 0.4737, 0.4184], ["Ga", 0.3, 0.7892, 0.4115], ["Ga", 0.458, 0.9547, 0.4101], ["Ga", 0.78, 0.3084, 0.4201], ["Ga", 0.5131, 0.4825, 0.4224], ["Ga", 0.7401, 0.7882, 0.4229], ["P", 0.1282, 0.3676, 0.3743], ["As", 0.3758, 0.13, 0.3755], ["P", 0.1298, 0.8757, 0.3743], ["As", 0.3857, 0.6193, 0.3758], ["P", 0.6335, 0.3819, 0.3743], ["As", 0.876, 0.1363, 0.3796], ["P", 0.6223, 0.8779, 0.3729], ["As", 0.8706, 0.6271, 0.381], ["Ga", 0.0069, 0.2465, 0.3332], ["Ga", 0.247, 0.0063, 0.3325], ["Ga", 0.0004, 0.7463, 0.3348], ["Ga", 0.2465, 0.5021, 0.3342], ["Ga", 0.5082, 0.251, 0.3334], ["Ga", 0.7494, 0.0067, 0.3343], ["Ga", 0.5057, 0.7458, 0.3322], ["Ga", 0.7509, 0.5088, 0.3335], ["P", 0.125, 0.125, 0.2906], ["As", 0.375, 0.375, 0.2906], ["P", 0.125, 0.625, 0.2906], ["As", 0.375, 0.875, 0.2906], ["P", 0.625, 0.125, 0.2906], ["As", 0.875, 0.375, 0.2906], ["P", 0.625, 0.625, 0.2906], ["As", 0.875, 0.875, 0.2906], ["Ga", 0.0044, 0.0, 0.2491], ["Ga", 0.2456, 0.25, 0.2491], ["Ga", 0.0044, 0.5, 0.2491], ["Ga", 0.2456, 0.75, 0.2491], ["Ga", 0.5044, 0.0, 0.2491], ["Ga", 0.7456, 0.25, 0.2491], ["Ga", 0.5044, 0.5, 0.2491], ["Ga", 0.7456, 0.75, 0.2491], ["P", 0.125, 0.375, 0.2076], ["As", 0.375, 0.125, 0.2076], ["P", 0.125, 0.875, 0.2076], ["As", 0.375, 0.625, 0.2076], ["P", 0.625, 0.375, 0.2076], ["As", 0.875, 0.125, 0.2076], ["P", 0.625, 0.875, 0.2076], ["As", 0.875, 0.625, 0.2076], ["Ga", 0.0044, 0.25, 0.1661], ["Ga", 0.2456, 0.0, 0.1661], ["Ga", 0.0044, 0.75, 0.1661], ["Ga", 0.2456, 0.5, 0.1661], ["Ga", 0.5044, 0.25, 0.1661], ["Ga", 0.7456, 0.0, 0.1661], ["Ga", 0.5044, 0.75, 0.1661], ["Ga", 0.7456, 0.5, 0.1661], ["P", 0.125, 0.125, 0.1245], ["As", 0.375, 0.375, 0.1245], ["P", 0.125, 0.625, 0.1245], ["As", 0.375, 0.875, 0.1245], ["P", 0.625, 0.125, 0.1245], ["As", 0.875, 0.375, 0.1245], ["P", 0.625, 0.625, 0.1245], ["As", 0.875, 0.875, 0.1245], ["Ga", 0.004, 0.0044, 0.0838], ["Ga", 0.2415, 0.2546, 0.0791], ["Ga", 0.0041, 0.4998, 0.0818], ["Ga", 0.2524, 0.7441, 0.0831], ["Ga", 0.5021, 0.9995, 0.0808], ["Ga", 0.7476, 0.2472, 0.0841], ["Ga", 0.499, 0.5013, 0.0845], ["Ga", 0.7476, 0.7471, 0.0827], ["P", 0.1171, 0.3847, 0.0351], ["As", 0.3713, 0.1233, 0.0344], ["P", 0.1314, 0.8779, 0.0453], ["As", 0.3663, 0.6081, 0.0393], ["P", 0.624, 0.3777, 0.0451], ["As", 0.8787, 0.1327, 0.0392], ["P", 0.6242, 0.8672, 0.0375], ["As", 0.8833, 0.6316, 0.0402], ["Ga", 0.9778, 0.2848, 0.991], ["Ga", 0.223, 0.9959, 0.9958], ["Ga", 0.0196, 0.7654, 0.9993], ["Ga", 0.2211, 0.5192, 0.9857], ["Ga", 0.533, 0.2398, 0.0023], ["Ga", 0.8031, 0.9504, 0.0116], ["Ga", 0.5166, 0.7087, 0.0006], ["Ga", 0.7452, 0.5024, 0.0045], ["O", 0.7573, 0.6079, 0.8882], ["Y", 0.8444, 0.913, 0.5058], ["Y", 0.2785, 0.5439, 0.5841], ["N", 0.8975, 0.8695, 0.9748], ["N", 0.7195, 0.0704, 0.5228], ["O", 0.3804, 0.9293, 0.9017], ["O", 0.4215, 0.1722, 0.8876], ["O", 0.4578, 0.3856, 0.6902], ["O", 0.0689, 0.0208, 0.8653], ["O", 0.9363, 0.897, 0.5638], ["O", 0.8418, 0.3951, 0.9771], ["Y", 0.0313, 0.4655, 0.5061], ["Y", 0.9648, 0.5642, 0.6609], ["N", 0.5432, 0.5559, 0.4713], ["Y", 0.3048, 0.5576, 0.4759], ["O", 0.5343, 0.4596, 0.8793], ["O", 0.1974, 0.2627, 0.8603], ["Y", 0.4802, 0.9417, 0.664], ["O", 0.5068, 0.0824, 0.7582], ["Y", 0.0009, 0.1486, 0.7223], ["Y", 0.0233, 0.3198, 0.6031], ["O", 0.6325, 0.2105, 0.6147], ["N", 0.8558, 0.3751, 0.6492], ["Y", 0.8068, 0.3887, 0.7211], ["O", 0.377, 0.686, 0.875], ["Y", 0.1553, 0.2955, 0.7965], ["N", 0.4565, 0.9738, 0.4654], ["Y", 0.541, 0.2835, 0.742], ["Y", 0.2407, 0.6165, 0.8338], ["Y", 0.7051, 0.0114, 0.7404], ["O", 0.7217, 0.3869, 0.54], ["Y", 0.4963, 0.7806, 0.4911], ["Y", 0.5971, 0.0385, 0.5779], ["O", 0.1977, 0.4914, 0.7804], ["O", 0.4066, 0.618, 0.5365], ["Y", 0.2708, 0.4711, 0.7152], ["Y", 0.5388, 0.6387, 0.9076], ["Y", 0.2438, 0.0773, 0.8902], ["O", 0.1759, 0.1954, 0.7008], ["O", 0.8879, 0.8599, 0.4342], ["O", 0.7974, 0.3215, 0.8657], ["Y", 0.0078, 0.7097, 0.5731], ["O", 0.4551, 0.2552, 0.5295], ["N", 0.6253, 0.8247, 0.719], ["O", 0.3733, 0.3937, 0.4393], ["O", 0.2863, 0.5524, 0.6521], ["O", 0.8527, 0.5888, 0.7171], ["N", 0.5823, 0.2295, 0.9511], ["Y", 0.0086, 0.5518, 0.7621], ["O", 0.4202, 0.7672, 0.6359], ["Y", 0.2083, 0.7442, 0.6556], ["N", 0.5027, 0.4622, 0.6038], ["Y", 0.7842, 0.2699, 0.9277], ["N", 0.9494, 0.6564, 0.5088], ["O", 0.1321, 0.669, 0.9698], ["Y", 0.3059, 0.8952, 0.5765], ["Y", 0.4575, 0.2803, 0.6309], ["O", 0.667, 0.4693, 0.7656], ["O", 0.0445, 0.9713, 0.4697], ["Y", 0.777, 0.7498, 0.9356], ["O", 0.0096, 0.1486, 0.6367], ["O", 0.3393, 0.2612, 0.7728], ["O", 0.2384, 0.2823, 0.6021], ["Y", 0.4533, 0.151, 0.8215], ["O", 0.8043, 0.9936, 0.7982], ["Y", 0.9474, 0.6561, 0.8622], ["O", 0.7733, 0.0837, 0.903], ["Y", 0.7668, 0.8072, 0.6682], ["N", 0.9807, 0.3443, 0.7544], ["O", 0.6804, 0.6119, 0.5542], ["N", 0.117, 0.5448, 0.452], ["N", 0.6982, 0.7809, 0.4772], ["O", 0.226, 0.4423, 0.5258], ["O", 0.5819, 0.754, 0.8074], ["O", 0.2942, 0.78, 0.7983], ["Y", 0.2598, 0.2399, 0.5323], ["O", 0.4041, 0.6078, 0.7251], ["N", 0.587, 0.0123, 0.8465], ["Y", 0.2435, 0.9917, 0.4751], ["Y", 0.9788, 0.9517, 0.6256], ["Y", 0.4353, 0.3388, 0.9172], ["Y", 0.7828, 0.1708, 0.6549], ["Y", 0.576, 0.7348, 0.5908], ["O", 0.4263, 0.7257, 0.9553], ["N", 0.8865, 0.3964, 0.4552], ["O", 0.3031, 0.0125, 0.8271], ["N", 0.2659, 0.7693, 0.4677], ["O", 0.1775, 0.9393, 0.6331], ["N", 0.9641, 0.7513, 0.6413], ["Y", 0.5541, 0.1345, 0.4862], ["Y", 0.4321, 0.8588, 0.8429], ["O", 0.1093, 0.5892, 0.7056], ["N", 0.6536, 0.9074, 0.6233], ["N", 0.1682, 0.9679, 0.9461], ["N", 0.8557, 0.998, 0.6886], ["O", 0.9975, 0.2866, 0.5403], ["Y", 0.4365, 0.7782, 0.7493], ["Y", 0.2261, 0.1242, 0.6424], ["O", 0.6742, 0.629, 0.6422], ["O", 0.8812, 0.8332, 0.8879], ["O", 0.0417, 0.5144, 0.5962], ["O", 0.4942, 0.8706, 0.5502], ["Y", 0.7318, 0.8506, 0.8403], ["Y", 0.1305, 0.9237, 0.8148], ["Y", 0.5264, 0.4505, 0.5324], ["O", 0.2348, 0.1934, 0.4667], ["O", 0.2447, 0.0379, 0.5365], ["Y", 0.7098, 0.4591, 0.6036], ["O", 0.1167, 0.0792, 0.7702], ["N", 0.2657, 0.4293, 0.9411], ["O", 0.3339, 0.8953, 0.7102], ["Y", 0.7156, 0.6641, 0.7597], ["O", 0.6851, 0.2412, 0.4588], ["O", 0.6456, 0.6159, 0.9737], ["Y", 0.1066, 0.3683, 0.9035], ["Y", 0.2575, 0.7814, 0.9244], ["Y", 0.5608, 0.0298, 0.9112], ["O", 0.4034, 0.1336, 0.6804], ["Y", 0.4856, 0.5742, 0.6636], ["Y", 0.6821, 0.4453, 0.8357], ["Y", 0.3088, 0.0855, 0.7364], ["O", 0.6098, 0.2691, 0.8118], ["O", 0.0777, 0.5068, 0.8572], ["O", 0.4087, 0.0467, 0.6087], ["N", 0.7129, 0.2121, 0.7159], ["Y", 0.7531, 0.5934, 0.494], ["Y", 0.7483, 0.1419, 0.8369], ["Y", 0.818, 0.2483, 0.5104], ["Y", 0.9646, 0.0053, 0.9202], ["N", 0.2005, 0.7254, 0.5884], ["Y", 0.0556, 0.7345, 0.4576], ["N", 0.8715, 0.6754, 0.8027], ["O", 0.1325, 0.7571, 0.8626], ["O", 0.6251, 0.8244, 0.9045], ["N", 0.9886, 0.2245, 0.9388]]}, "structure_after_r2scan": {"lattice_angstrom": [[11.115, 0.0, 0.0], [0.0, 11.115, 0.0], [0.0, 0.0, 33.469]], "sites_fractional": [["Ga", 0.9908, 0.9777, 0.4165], ["Ga", 0.2686, 0.2812, 0.4194], ["Ga", 0.9991, 0.4995, 0.4126], ["Ga", 0.2318, 0.7215, 0.4144], ["Ga", 0.4932, 0.9898, 0.407], ["Ga", 0.7853, 0.3101, 0.4182], ["Ga", 0.5099, 0.4844, 0.4215], ["Ga", 0.747, 0.7841, 0.4236], ["P", 0.1261, 0.3729, 0.3737], ["As", 0.3711, 0.1353, 0.3731], ["P", 0.1258, 0.8693, 0.3735], ["As", 0.3843, 0.6179, 0.3746], ["P", 0.6326, 0.3816, 0.374], ["As", 0.8786, 0.1327, 0.3796], ["P", 0.6299, 0.876, 0.372], ["As", 0.862, 0.6334, 0.3772], ["Ga", 0.0073, 0.2467, 0.3334], ["Ga", 0.245, 0.0008, 0.3322], ["Ga", 0.9993, 0.7463, 0.3331], ["Ga", 0.2467, 0.5006, 0.333], ["Ga", 0.5105, 0.2538, 0.3325], ["Ga", 0.7524, 0.0089, 0.3334], ["Ga", 0.504, 0.7477, 0.3323], ["Ga", 0.7467, 0.5067, 0.3323], ["P", 0.125, 0.125, 0.2906], ["As", 0.375, 0.375, 0.2906], ["P", 0.125, 0.625, 0.2906], ["As", 0.375, 0.875, 0.2906], ["P", 0.625, 0.125, 0.2906], ["As", 0.875, 0.375, 0.2906], ["P", 0.625, 0.625, 0.2906], ["As", 0.875, 0.875, 0.2906], ["Ga", 0.0044, 0.0, 0.2491], ["Ga", 0.2456, 0.25, 0.2491], ["Ga", 0.0044, 0.5, 0.2491], ["Ga", 0.2456, 0.75, 0.2491], ["Ga", 0.5044, 0.0, 0.2491], ["Ga", 0.7456, 0.25, 0.2491], ["Ga", 0.5044, 0.5, 0.2491], ["Ga", 0.7456, 0.75, 0.2491], ["P", 0.125, 0.375, 0.2076], ["As", 0.375, 0.125, 0.2076], ["P", 0.125, 0.875, 0.2076], ["As", 0.375, 0.625, 0.2076], ["P", 0.625, 0.375, 0.2076], ["As", 0.875, 0.125, 0.2076], ["P", 0.625, 0.875, 0.2076], ["As", 0.875, 0.625, 0.2076], ["Ga", 0.0044, 0.25, 0.1661], ["Ga", 0.2456, 0.0, 0.1661], ["Ga", 0.0044, 0.75, 0.1661], ["Ga", 0.2456, 0.5, 0.1661], ["Ga", 0.5044, 0.25, 0.1661], ["Ga", 0.7456, 0.0, 0.1661], ["Ga", 0.5044, 0.75, 0.1661], ["Ga", 0.7456, 0.5, 0.1661], ["P", 0.125, 0.125, 0.1245], ["As", 0.375, 0.375, 0.1245], ["P", 0.125, 0.625, 0.1245], ["As", 0.375, 0.875, 0.1245], ["P", 0.625, 0.125, 0.1245], ["As", 0.875, 0.375, 0.1245], ["P", 0.625, 0.625, 0.1245], ["As", 0.875, 0.875, 0.1245], ["Ga", 0.0044, 0.0044, 0.0837], ["Ga", 0.2423, 0.2543, 0.0793], ["Ga", 0.0055, 0.4993, 0.0823], ["Ga", 0.2527, 0.7442, 0.0831], ["Ga", 0.5026, 0.9996, 0.081], ["Ga", 0.7473, 0.2473, 0.0839], ["Ga", 0.4988, 0.5011, 0.084], ["Ga", 0.7478, 0.7469, 0.0829], ["P", 0.1201, 0.3857, 0.0359], ["As", 0.3715, 0.1229, 0.035], ["P", 0.1319, 0.8783, 0.0455], ["As", 0.3665, 0.609, 0.0388], ["P", 0.6254, 0.3786, 0.0448], ["As", 0.8796, 0.1339, 0.039], ["P", 0.6255, 0.8678, 0.0382], ["As", 0.8845, 0.6314, 0.0409], ["Ga", 0.9832, 0.2852, 0.9919], ["Ga", 0.2243, 0.9957, 0.9957], ["Ga", 0.0206, 0.7642, 0.0001], ["Ga", 0.2185, 0.5213, 0.9853], ["Ga", 0.5343, 0.2374, 0.0029], ["Ga", 0.8047, 0.9496, 0.0112], ["Ga", 0.5207, 0.7099, 0.0011], ["Ga", 0.7484, 0.5025, 0.0044], ["O", 0.7621, 0.608, 0.8859], ["Y", 0.8219, 0.9193, 0.5078], ["Y", 0.2665, 0.5513, 0.5846], ["N", 0.9014, 0.8693, 0.9751], ["N", 0.7124, 0.0804, 0.5231], ["O", 0.3874, 0.9315, 0.8999], ["O", 0.4282, 0.1767, 0.8837], ["O", 0.434, 0.3848, 0.6831], ["O", 0.0736, 0.0168, 0.8653], ["O", 0.9238, 0.8846, 0.5617], ["O", 0.8475, 0.3968, 0.9772], ["Y", 0.0381, 0.4598, 0.497], ["Y", 0.9439, 0.5532, 0.6642], ["N", 0.534, 0.56, 0.4703], ["Y", 0.3144, 0.5658, 0.4779], ["O", 0.5303, 0.4613, 0.8858], ["O", 0.1991, 0.2651, 0.8628], ["Y", 0.4671, 0.9404, 0.6619], ["O", 0.4974, 0.0576, 0.7567], ["Y", 0.9815, 0.1168, 0.7324], ["Y", 0.0177, 0.3264, 0.5997], ["O", 0.6227, 0.2128, 0.6163], ["N", 0.8538, 0.3784, 0.6376], ["Y", 0.7806, 0.3718, 0.747], ["O", 0.3862, 0.6894, 0.8741], ["Y", 0.1575, 0.3049, 0.7996], ["N", 0.4654, 0.9823, 0.4598], ["Y", 0.4957, 0.2408, 0.7237], ["Y", 0.2495, 0.6132, 0.8345], ["Y", 0.696, 0.012, 0.7401], ["O", 0.7089, 0.393, 0.5351], ["Y", 0.4944, 0.7872, 0.4889], ["Y", 0.5866, 0.0459, 0.5789], ["O", 0.2041, 0.4885, 0.7796], ["O", 0.4035, 0.6295, 0.5357], ["Y", 0.2733, 0.4836, 0.7139], ["Y", 0.5409, 0.6454, 0.909], ["Y", 0.2507, 0.0781, 0.8864], ["O", 0.1485, 0.1536, 0.7033], ["O", 0.8902, 0.86, 0.4386], ["O", 0.8066, 0.3219, 0.8724], ["Y", 0.9926, 0.6954, 0.5761], ["O", 0.45, 0.2564, 0.5323], ["N", 0.631, 0.8214, 0.7185], ["O", 0.3716, 0.3967, 0.4387], ["O", 0.2826, 0.5679, 0.6518], ["O", 0.8476, 0.5526, 0.7238], ["N", 0.5804, 0.2226, 0.9516], ["Y", 0.011, 0.5451, 0.7638], ["O", 0.4121, 0.7716, 0.6305], ["Y", 0.1847, 0.7455, 0.654], ["N", 0.4924, 0.4691, 0.6006], ["Y", 0.7868, 0.2591, 0.9316], ["N", 0.9503, 0.6326, 0.5108], ["O", 0.1334, 0.671, 0.9703], ["Y", 0.3004, 0.8946, 0.5755], ["Y", 0.4416, 0.2869, 0.6231], ["O", 0.6909, 0.5069, 0.785], ["O", 0.0567, 0.9754, 0.4675], ["Y", 0.7842, 0.7499, 0.9349], ["O", 0.0109, 0.146, 0.6254], ["O", 0.3319, 0.2453, 0.77], ["O", 0.2375, 0.2824, 0.6004], ["Y", 0.4691, 0.1551, 0.8177], ["O", 0.8116, 0.0082, 0.7942], ["Y", 0.9554, 0.6573, 0.8609], ["O", 0.7805, 0.0785, 0.903], ["Y", 0.758, 0.8154, 0.6657], ["N", 0.9702, 0.3211, 0.767], ["O", 0.6808, 0.617, 0.5537], ["N", 0.1238, 0.5915, 0.4408], ["N", 0.6968, 0.778, 0.4772], ["O", 0.2276, 0.4446, 0.5224], ["O", 0.5994, 0.7722, 0.8076], ["O", 0.3014, 0.7726, 0.7989], ["Y", 0.2531, 0.2385, 0.5322], ["O", 0.4158, 0.6069, 0.7241], ["N", 0.598, 0.0202, 0.8452], ["Y", 0.2527, 0.9975, 0.4709], ["Y", 0.9706, 0.9531, 0.6234], ["Y", 0.4283, 0.3353, 0.9187], ["Y", 0.7801, 0.1897, 0.6555], ["Y", 0.5681, 0.7393, 0.588], ["O", 0.4293, 0.7286, 0.9559], ["N", 0.8926, 0.4055, 0.4501], ["O", 0.308, 0.012, 0.8245], ["N", 0.273, 0.778, 0.4675], ["O", 0.1706, 0.9386, 0.6319], ["N", 0.9586, 0.7473, 0.6432], ["Y", 0.5525, 0.1451, 0.4872], ["Y", 0.4397, 0.8627, 0.841], ["O", 0.0988, 0.5767, 0.7059], ["N", 0.641, 0.9085, 0.6216], ["N", 0.1767, 0.9692, 0.9453], ["N", 0.8512, 0.0063, 0.6868], ["O", 0.9943, 0.3013, 0.5353], ["Y", 0.4488, 0.7777, 0.7486], ["Y", 0.2112, 0.1238, 0.6433], ["O", 0.6703, 0.6311, 0.6401], ["O", 0.8904, 0.8317, 0.8883], ["O", 0.0584, 0.517, 0.6035], ["O", 0.492, 0.8796, 0.5472], ["Y", 0.7398, 0.8701, 0.8422], ["Y", 0.1283, 0.9002, 0.8176], ["Y", 0.5163, 0.4538, 0.5324], ["O", 0.2327, 0.2001, 0.4657], ["O", 0.2508, 0.0376, 0.5324], ["Y", 0.7034, 0.4657, 0.6009], ["O", 0.1067, 0.0227, 0.7691], ["N", 0.2584, 0.4316, 0.9404], ["O", 0.3325, 0.8817, 0.7092], ["Y", 0.7398, 0.6809, 0.7638], ["O", 0.6874, 0.2422, 0.4568], ["O", 0.6499, 0.6186, 0.9738], ["Y", 0.0991, 0.3685, 0.9035], ["Y", 0.2628, 0.7839, 0.924], ["Y", 0.564, 0.0343, 0.9097], ["O", 0.3905, 0.1306, 0.6827], ["Y", 0.4815, 0.5801, 0.661], ["Y", 0.6846, 0.4487, 0.8461], ["Y", 0.2846, 0.0554, 0.7404], ["O", 0.6334, 0.2713, 0.8107], ["O", 0.08, 0.5018, 0.8536], ["O", 0.3996, 0.0503, 0.6085], ["N", 0.6953, 0.2157, 0.7159], ["Y", 0.7506, 0.5869, 0.4949], ["Y", 0.7659, 0.1523, 0.8371], ["Y", 0.8146, 0.255, 0.5093], ["Y", 0.9737, 0.004, 0.921], ["N", 0.1841, 0.7315, 0.5846], ["Y", 0.0516, 0.7586, 0.4728], ["N", 0.9154, 0.7004, 0.7995], ["O", 0.1426, 0.7481, 0.8669], ["O", 0.6338, 0.8296, 0.9048], ["N", 0.9931, 0.2204, 0.9405]]}, "definitions": "The barrier for holes is the channel's valence edge less the insulator's, and that for electrons is the insulator's conduction edge less the channel's. By our own rule, the glass's valence edge passes over one filled level for every 20 anions, which in oxides usually puts it 0.2 to 0.7 eV under the highest, and with nitrogen can put it further. Its conduction edge passes over up to as many empty levels that are spread over fewer than ten atoms.", "run_times": ["r²SCAN and HSE06 on the channel's crystal in our DFT code (8 atoms): 49 s on 16 vCPUs (AMD EPYC).", "melt, quench and vibrations of the glass with PET-MAD, 6 runs (99 atoms): 997 to 1,136 s each on 4 vCPUs (Intel Xeon).", "r²SCAN relaxation of the glass in our DFT code, 6 runs (99 atoms): 90 to 743 s each on 16 vCPUs (AMD EPYC).", "levels of the glass in our DFT code, once with HSE06 and twice with dielectric-dependent PBE0, 6 runs (99 atoms): 201 to 365 s each on 16 vCPUs (AMD EPYC).", "melt and quench of the insulator on the channel with PET-MAD, 10 runs (223 atoms): 643 to 2,545 s each on 16 vCPUs (AMD EPYC, Intel Xeon).", "r²SCAN relaxation of the stack in our DFT code, 10 runs (223 atoms): 251 to 680 s each on 16 vCPUs (AMD EPYC, Intel Xeon)."]}